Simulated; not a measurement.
{"formula": "WCrIr2", "space_group": "Pmm2", "property": "magnetic ground state among collinear orders", "method": {"name": "r²SCAN", "program": "dft", "known_error": "On metals of V to Ni other than oxides and halides in our tests, it told rightly whether a magnet has a net moment or is an antiferromagnet in 82 of 96, made strong magnets' net moments 14% too large on average, and gave moments to 13 of 22 that have no magnetic order. Its competing phases and elements may have used any of our builds. Put on one zero, their energies agreed within 0.13 meV per atom in nine of ten, but about one magnetic run in fifty ended in another state."}, "notes": ["The moments are spins alone, and a site's is that within a sphere whose radius is about 0.4 of its atom's shortest bond.", "The values with spin–orbit coupling rest on a further run, with no atom moved and the spins started along c. All the others leave it out.", "Plain r²SCAN's moments in the antiferromagnetic metals that we tested were about right where the measured ones are large, but 1 to 2 μB too high where those are about 2 μB or less. Plain r²SCAN also gives moments, small or large, to many metals that have no magnetic order."], "caution": "Some of these results are doubtful; see the notes after them.", "values": {"magnetic_order": "antiferromagnetic", "kind_of_order_is_decided_in_this_method": true, "net_moment_μB_per_formula_unit": 0.0, "site_moments_μB": {"Cr": [2.56, -2.56]}, "with_spin_orbit": {"sizes_of_spin_moments_μB": {"Cr": 2.55}}, "without_it_on_the_same_k_points": {"sizes_of_spin_moments_μB": {"Cr": 2.55}}, "list_of_orders": [{"order": "the ground state's order (spins opposed in all of the Cr–Cr pairs at 2.76 Å, all at 4.38 Å and all at 4.76 Å)", "energy_meV_per_magnetic_atom": -309}, {"order": "spins opposed in all of the Cr–Cr pairs at 2.76 Å, all at 4.38 Å and half at 4.76 Å", "energy_meV_per_magnetic_atom": -286}, {"order": "spins opposed in all of the Cr–Cr pairs at 2.76 Å, all at 4.38 Å and none at 4.76 Å", "energy_meV_per_magnetic_atom": -237}, {"order": "spins opposed in half of the Cr–Cr pairs at 2.76 Å, all at 4.38 Å and none at 4.76 Å", "energy_meV_per_magnetic_atom": -183}, {"order": "parallel spins", "energy_meV_per_magnetic_atom": 0}]}, "structure": {"cell": {"a": 2.747, "b": 4.401, "c": 4.73}, "sites": [["W", "1a", 0, 0, 0], ["Cr", "1b", 0, 0.5, 0.3526], ["Ir", "1c", 0.5, 0, 0.4841], ["Ir", "1d", 0.5, 0.5, 0.8435]], "relaxed_in": "r²SCAN", "starting_structure": "a calculated one from the Open Quantum Materials Database"}, "ground_state": {"method": "r²SCAN", "program": "dft", "energy_above_hull_meV_per_atom": 0}, "notes_on_the_results": {"notes": ["By their coarse meshes of k-points, the list's energies can be several meV off.", "Spins are opposed in all of the Cr–Cr pairs at 2.75 Å. The spins form alternating (111) layers, 2.1 Å apart.", "This is the lowest state found from 11 collinear starts. The list's distances and energies, per Cr, are from rougher runs with fewer k-points, on the structure relaxed from parallel spins. With the two compared states relaxed and with the full k-points, this state lies 338 meV per Cr below parallel spins. The list leaves out further states, from −179 up."]}}